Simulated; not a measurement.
{"formula": "Ta2VIr", "space_group": "P4_2/mmc", "property": "Mössbauer parameters", "of": {"nucleus": "193Ir"}, "method": {"name": "r²SCAN", "program": "dft", "known_error": "These runs use's own PAW data, which differ from the ground state's."}, "notes": ["Spin–orbit coupling is left out, which can move the gradients at and beside Ta and Ir. In our tests it moved some heavy elements' by next to nothing, and Bi's in Bi₂Se₃ by over half."], "values": {"sites": {"Ir": {"isomer_shift_mm_per_s": 1.67, "quadrupole_splitting_mm_per_s": 1.27, "Vzz_1e21_V_per_m2": 8.13, "asymmetry": 0.31, "Vzz_axis": "at right angles to c"}}}, "structure": {"cell": {"a": 5.068, "c": 4.967}, "sites": [["Ta", "4j", 0.2509, 0, 0], ["V", "2f", 0.5, 0.5, 0.25], ["Ir", "2c", 0, 0.5, 0]], "relaxed_in": "r²SCAN", "starting_structure": "a calculated one from the Open Quantum Materials Database"}, "ground_state": {"method": "r²SCAN", "program": "dft", "energy_above_hull_meV_per_atom": 78, "magnetic_order": "none"}, "notes_on_the_results": {"notes": ["The parameters are for atoms at rest. Velocities are for the γ ray of 73 keV. The splitting has the sign of eQVzz, for the ground level's tabulated quadrupole moment Q of +751 mb (Stone, IAEA, INDC(NDS)-0833, 2021).", "By Löwdin's projections in the DFT code, Ir's d orbitals hold 7.82 electrons, and dxy + dx²−y² − (dxz + dyz)/2 − dz² is 0.00, with z along the axis of Vzz. These counts move charge from anions to cations, so they compare only between sites with like neighbours, and to about 0.03 electron. A positive imbalance makes Vzz more positive, but uneven p orbitals, which aren't counted, often outweigh it.", "The isomer shift is against Ir metal, from the density at the nucleus by a straight line that is fitted to the measured shifts of 7 sites. So few sites make the known error itself unsure, and five of them are complex ions, which we calculated in salts of our own choice."]}, "run_times": {"this_property": ["r²SCAN single point with electric field gradients (8 atoms, 3,168 k-points): 51 s on 4 vCPUs (Intel Xeon).", "r²SCAN single point with electric field gradients on a coarser k-mesh as a check (8 atoms, 1,458 k-points): 66 s on 4 vCPUs (Intel Xeon).", "r²SCAN single point (8 atoms, 686 k-points): 29 s on 4 vCPUs (Intel Xeon).", "Together these used 9.7 vCPU-minutes."]}}